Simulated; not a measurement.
{"formula": "Na2O2", "space_group": "P-62m", "property": "surface energy and band edges", "of": {"face": "(1 0 -1 1)", "termination": "half a plane of Na, with Na at 0.46 Å and O at 0.55 Å beneath it as cut"}, "method": {"name": "r²SCAN on a slab, with HSE06 for the band edges that are marked so", "program": "dft", "known_error": "In our tests on ten faces, ionisation energies were on average 0.4 eV off in HSE06 and 0.8 in r²SCAN, and up to 1.1 and 1.7 too low (MgO), and seven faces' affinities 0.3 and 0.4 eV off on average, and up to 0.9 and 1.2; the surface energy is untested."}, "notes": ["The band edges are the crystal's own, and leave out the face's states in the gap.", "The cut leaves half of one plane on each side, and a face that ends in a whole plane can have very different values.", "The cut breaks 25.8 Na–O (2.29 to 2.44 Å) bonds per nm², for the two new faces together.", "The slab is bare and stoichiometric. A learned potential (PET-OMat) chose its cut and starting positions, from which r²SCAN relaxed it, with its middle held. A reconstruction may have been missed.", "The remaining notes are on the crystal's structure and ground state.", "The gap in r²SCAN is typically 20 to 30% too narrow, by our tests."], "caution": "Some of these results are doubtful; see the notes after them.", "structure": {"cell": {"a": 6.156, "c": 4.435}, "sites": [["Na", "3f", 0.2999, 0, 0], ["Na", "3g", 0.6343, 0, 0.5], ["O", "2e", 0, 0, 0.3289], ["O", "4h", "1/3", "2/3", 0.1732]], "relaxed_in": "r²SCAN", "starting_structure": "a measured one from the Crystallography Open Database", "slab": {"atoms": 120, "thickness_A": 17.0, "surface_cell": {"a": 6.16, "b": 13.87, "gamma": 90.0}}}, "values": {"surface_energy_J_per_m2": 0.72, "ionisation_energy_eV": 2.9, "electron_affinity_eV": 0.41, "ionisation_energy_hse06_eV": 3.75, "electron_affinity_hse06_eV": -0.2, "gap_at_face_eV": 0.93, "filled_surface_states_above_valence_top_eV": 0.75, "empty_surface_states_below_conduction_bottom_eV": 0.82, "tensile_surface_stress_averaged_over_directions_N_per_m": 0.3, "outer_atoms_move_out_from_slab_middle_A": {"Na": -0.03}}, "ground_state": {"method": "r²SCAN", "program": "dft", "energy_above_hull_meV_per_atom": 0, "magnetic_order": "none"}, "notes_on_the_results": {"notes": ["The lowest of the face's empty states lies only 1.22 eV under the vacuum level, and so may reach well outside the face.", "Another cut of this face, which the learned potential puts about as low or lower, wasn't calculated to the end or failed a check."]}, "run_times": {"this_property": ["The learned potential PET-OMat, first guess at the structure, which DFT may not use (12 atoms): 10 s on 4 vCPUs (AMD EPYC).", "The learned potential PET-OMat, screening and relaxations of candidate slabs, 3 runs (at most 128 atoms): from 67 s (1 face) to 9.3 min (12 faces) on 16 vCPUs (AMD EPYC), summing to 13 min.", "r²SCAN single point, 8 runs: from 21 s (72 atoms, 6 k-points, cell with vacuum) to 1.7 min (60 atoms, 72 k-points, cell with vacuum) on 16 vCPUs (AMD EPYC), summing to 6.0 min.", "r²SCAN single point, 9 runs: from 8 s (12 atoms, 80 k-points) to 2.2 min (12 atoms, 1,440 k-points) on 4 vCPUs (AMD EPYC), summing to 5.0 min.", "r²SCAN relaxation in a fixed cell, 6 runs (cell with vacuum): from 8 s (24 atoms, 12 k-points, 5 steps) to 85 s (120 atoms, 8 k-points, 5 steps) on 16 vCPUs (AMD EPYC), summing to 3.3 min.", "r²SCAN single point with band energies, 3 runs (cell with vacuum): from 32 s (36 atoms, 20 k-points, bands at 26 k-points) to 2.1 min (120 atoms, 15 k-points, bands at 14 k-points) on 16 vCPUs, summing to 3.6 min.", "r²SCAN single point with band energies (12 atoms, 80 k-points, bands at 1 k-point): 6 s on 4 vCPUs (AMD EPYC).", "HSE06 single point with band energies (12 atoms, 80 k-points, bands at 1 k-point): 11 s on 16 vCPUs (AMD EPYC).", "HSE06 single point, 3 runs (6 k-points, cell with vacuum): from 21 s (24 atoms) to 2.7 min (72 atoms) on 16 vCPUs (AMD EPYC), summing to 4.0 min.", "Together these used 8.4 vCPU-hours.", "These runs were for 4 cuts of its faces together."]}}